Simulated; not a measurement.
{"formula": "LaB4", "space_group": "P4/mbm", "property": "relaxed structure and ground state", "method": {"name": "vdW-DF-cx", "program": "VASP 6.6.1", "in_general": "The crystal is relaxed with density functional theory in VASP, a plane-wave PAW code, using vdW-DF-cx, a nonlocal van der Waals functional, with spin. DFT starts from a learned potential's guess (PET-MAD or PET-OMat) where that lies near the starting structure, and from the starting structure too where the guess goes far. A few collinear magnetic orders are tried wherever a moment survives, and the relaxation keeps the starting symmetry unless such an order lowers it. All this is at 0 K, for perfectly ordered crystals, without zero-point energy, spin–orbit coupling or a Hubbard U. VASP gives the energies, forces and stresses, and our own optimiser moves the atoms and the cell, with the stress corrected for the finite cutoff."}, "values": {"volume_Å3_per_atom": 11.09, "density_g_per_cm3": 5.45, "formation_energy_eV_per_atom": -0.613, "band_gap_eV": 0.0, "magnetic_order": "none"}, "structure": {"cell": {"a": 7.295, "c": 4.167}, "sites": [["La", "4g", 0.1843, 0.6843, 0], ["B", "4e", 0, 0, 0.2051], ["B", "4h", 0.4115, 0.9115, 0.5], ["B", "8j", 0.039, 0.1742, 0.5]], "relaxed_in": "vdW-DF-cx", "starting_structure": "a measured one from the Crystallography Open Database", "before_relaxation": {"space_group": "P4/mbm", "cell": {"a": 7.324, "c": 4.181}, "sites": [["La", "4g", 0.1834, 0.6834, 0], ["B", "4e", 0, 0, 0.2088], ["B", "4h", 0.4116, 0.9116, 0.5], ["B", "8j", 0.0394, 0.1743, 0.5]]}}, "measured": ["Measured at an unlisted temperature: a = 7.324 Å and c = 4.181 Å (Kato et al., Acta Crystallographica B, 1974; COD 2105437). The relaxed volume is 1.1% smaller. In the measured cell, the relaxed fractional coordinates put every atom within 0.02 Å of its measured place."], "notes_on_the_results": {"notes": ["Relaxed LaB₄: space group P4/mbm, 20 atoms in the primitive cell, 11.09 Å³ per atom, 5.45 g/cm³", "Neighbours: La has 18 B at 2.80 to 3.14 Å and 5 La (4 at 3.77 and 1 at 3.80 Å). B1 has 5 B (1 at 1.71 and 4 at 1.79 Å) and 4 La at 2.80 Å. B2 has 3 B (2 at 1.77 and 1 at 1.83 Å) and 6 La (4 at 2.96 and 2 at 3.14 Å). B3 has 5 B (1 at 1.77, 2 at 1.79 and 2 at 1.84 Å) and 4 La (2 at 2.84 and 2 at 2.90 Å).", "Formation energy: −0.613 eV per atom, from double hcp La (space group P6_3/mmc) and α-rhombohedral B (space group R-3m).", "Magnetism: no moments survive from a start with parallel spins.", "Band gap (vdW-DF-cx): none, as the valence and conduction bands overlap, by at least 0.62 eV. The density of states at the Fermi level, averaged over about 0.1 eV, is 0.12 per eV per atom."]}, "run_times": {"this_calculation": ["VASP, vdW-DF-cx single point, 2 runs (20 atoms): 63 s (24 k-points, spin-polarised, light settings) and 90 s (192 k-points) on 32 vCPUs.", "The learned potential PET-OMat, finite-difference Hessian to precondition DFT's relaxation (20 atoms): 12 s on 4 vCPUs (AMD EPYC).", "VASP, vdW-DF-cx relaxation (20 atoms, 80 k-points, 4 steps): 3.3 min on 32 vCPUs (AMD EPYC).", "VASP, vdW-DF-cx single point with band energies (20 atoms, 192 k-points, bands at 297 k-points): 6.2 min on 32 vCPUs (AMD EPYC).", "Together these used 6.4 vCPU-hours."]}}